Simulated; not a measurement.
{"formula": "MgNiPdO4", "space_group": "Imma", "property": "altermagnetism and spin splitting", "method": {"name": "r²SCAN+U (U = 2.4 eV on Ni)", "program": "dft", "known_error": "Its classing of a given order agreed with a second analysis for all 137 antiferromagnets in our tests, so it is as sure as the calculated order and structure."}, "notes": ["The remaining notes are on the crystal's structure and ground state.", "In our tests on oxides of divalent Mn or Ni, the gap in r²SCAN with a U was mostly too narrow, by up to 1.8 eV.", "r²SCAN+U can choose the wrong magnetic order, or give one to a crystal that really has none."], "structure": {"cell": {"a": 5.896, "b": 6.024, "c": 8.585}, "sites": [["Mg", "4e", 0, 0.25, 0.6405], ["Ni", "4c", 0.25, 0.25, 0.25], ["Pd", "4a", 0, 0, 0], ["O", "8h", 0, 0.0179, 0.2331], ["O", "8i", 0.2276, 0.25, 0.0038]], "relaxed_in": "r²SCAN+U (U = 2.4 eV on Ni)", "starting_structure": "a calculated one from the Alexandria database"}, "values": {"is_altermagnet": false, "largest_spin_moment_within_a_sphere_μB": 1.69, "best_other_order_less_best_altermagnet_meV_per_magnetic_atom": -9.8}, "ground_state": {"method": "r²SCAN+U", "program": "dft", "energy_above_hull_meV_per_atom": 10, "magnetic_order": "antiferromagnetic"}, "notes_on_the_results": {"notes": ["In the calculated order, spins are parallel out to 2.95 Å, and opposed in all of the Ni–Ni pairs at 5.24 Å and in none at 5.90 Å. The real crystal's pattern can be another.", "It isn't an altermagnet, since a translation takes one spin's atoms to the other's, which makes the two spins' bands the same at every k-point. Of the orders that were searched, the best altermagnet lies 9.8 meV per Ni higher. That compares the best order of each sort on the structure and k-points of the search's rougher runs, and so leaves out what each gains by relaxing."]}}